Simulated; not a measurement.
{"formula": "Cu2NiAsO6", "space_group": "C2/c", "property": "electric field gradients and quadrupole couplings", "method": {"name": "r²SCAN+U (U = 3 eV on Cu and 2.4 eV on Ni)", "program": "our DFT code", "known_error": "In our tests on 74 crystals, none a known magnet or with a U, 83 quadrupole couplings lay typically 10% from the measured ones, but small ones can be far off, and in four salts with nearly degenerate d orbitals Fe's Mössbauer splittings were mostly 1.6 to 3 times too large."}, "notes": ["The gradients are for atoms at rest. Vzz is the tensor's principal value of largest size. A coupling is the size of eQVzz/h, for the isotope's tabulated quadrupole moment Q (Stone, IAEA, INDC(NDS)-0833, 2021). A site's number counts its element's sites in the structure's order.", "The gradient at Ni is less sure than the known error says. In our repeats of gradients over 0.3 × 10²¹ V/m² that passed our other checks, our DFT code's and VASP's sizes differed by over a quarter at 17 of 48 sites of Ni and 12 of 44 of Ir, against 4% of all others.", "The gradients are those of the magnetic state, whose order, uneven filling of the orbitals or slight distortion can give a site a gradient or an asymmetry that the structure's symmetry forbids. Where it makes a site's atoms differ, the largest is given. An NQR line leaves out the hyperfine field of that order, which would split it.", "The remaining notes are on the crystal's structure and ground state.", "In our tests on ten oxides and oxychlorides of divalent Cu, the gap in r²SCAN with a U missed measured ones by 0.4 eV on average, and was from 1.0 too narrow to 0.4 too wide.", "r²SCAN+U can choose the wrong magnetic order, or give one to a crystal that really has none.", "Where Cu is beyond divalent, the gap and the moments can be false: r²SCAN with a U gave both to LaCuO₃, whose films are paramagnetic metals (Wang et al., arXiv:2504.07369, 2025)."], "caution": "Some of these results are doubtful; see the notes after them.", "values": {"sites": {"Cu": {"Vzz_1e21_V_per_m2": -16.9, "asymmetry": 0.17, "Vzz_axis": "at 87° to its shortest bond (to O)", "isotope": "63Cu", "quadrupole_coupling_size_MHz": 90.0, "highest_NQR_line_MHz": 45.2}, "Ni": {"Vzz_1e21_V_per_m2": -3.62, "asymmetry": 0.0, "isotope": "61Ni", "quadrupole_coupling_size_MHz": 14.2, "highest_NQR_line_MHz": 7.1}, "As": {"Vzz_1e21_V_per_m2": -9.27, "asymmetry": 0.79, "isotope": "75As", "quadrupole_coupling_size_MHz": 69.7, "highest_NQR_line_MHz": 38.3}, "O1": {"Vzz_1e21_V_per_m2": -6.2, "asymmetry": 0.83, "isotope": "17O", "quadrupole_coupling_size_MHz": 3.84, "highest_NQR_line_MHz": 1.04}, "O2": {"Vzz_1e21_V_per_m2": 4.33, "asymmetry": 0.71, "isotope": "17O", "quadrupole_coupling_size_MHz": 2.68, "highest_NQR_line_MHz": 0.744}, "O3": {"Vzz_1e21_V_per_m2": 13.1, "asymmetry": 0.64, "isotope": "17O", "quadrupole_coupling_size_MHz": 8.12, "highest_NQR_line_MHz": 2.28}}}, "structure": {"cell": {"a": 9.624, "b": 8.345, "c": 4.977, "beta": 83.57}, "sites": [["Cu", "8f", 0.2269, 0.1318, 0.236], ["Ni", "4e", 0, 0.4201, 0.25], ["As", "4e", 0, 0.777, 0.25], ["O", "8f", 0.1108, 0.2685, 0.0342], ["O", "8f", 0.1047, 0.411, 0.5863], ["O", "8f", 0.1218, 0.0963, 0.585]], "relaxed_in": "r²SCAN+U (U = 3 eV on Cu and 2.4 eV on Ni)", "starting_structure": "a calculated one from the Alexandria database"}, "ground_state": {"method": "r²SCAN+U", "program": "our DFT code", "energy_above_hull_meV_per_atom": 92, "magnetic_order": "antiferromagnetic"}, "notes_on_the_results": {"notes": ["By Löwdin's projections, Cu's d orbitals hold 9.27 electrons, and dxy + dx²−y² − (dxz + dyz)/2 − dz² is −0.65, with z along the axis of Vzz. These counts move charge from anions to cations, so they compare only between sites with like neighbours, and to about 0.03 electron. A positive imbalance makes Vzz more positive, but uneven p orbitals, which aren't counted, often outweigh it.", "Where the asymmetry is near 1, Vzz's sign and axis say little.", "The remaining notes are on the crystal's structure and ground state.", "The crystal's relaxation moved far from the starting structure.", "The electrons with a U may settle in several states, and this is the lowest that a search found in this cell."]}, "run_times": {"this_property": ["Our DFT code, r²SCAN+U single point with electric field gradients (20 atoms, 192 k-points, spin-polarised): 53 s on 16 vCPUs (AMD EPYC).", "Our DFT code, r²SCAN+U single point (20 atoms, 192 k-points, spin-polarised): 64 s on 16 vCPUs (AMD EPYC).", "Together these used 31 vCPU-minutes."]}}